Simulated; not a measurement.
{"formula": "K2Zr(NH2)6", "space_group": "R-3c", "property": "large polarons", "method": {"name": "r²SCAN, by Fröhlich's model and Feynman's solution of it, from the band masses, the Born charges and the vibrations at Γ", "program": "dft", "known_error": "In our tests on six simple semiconductors and halides, the electrons' coupling lay within 20% of the value that follows from measurements in five (listed by Devreese, arXiv:cond-mat/0004497) and was half of it in CuCl (whose measured phonon we took from memory), and holes, edges of d or f bands and compounds of Pb, Bi or Po weren't tested."}, "notes": ["Masses are in electron masses, at the polar phonons' energy from each band edge, and α is the Fröhlich coupling. The model leaves out short-range forces, which can trap a carrier whatever its α.", "The remaining notes are on the crystal's structure and ground state.", "The gap in r²SCAN is typically 20 to 30% too narrow, by our tests."], "caution": "Some of these results are doubtful; see the notes after them.", "values": {"electron_frohlich_coupling": 5.36, "electron_polaron_binding_meV": 212, "electron_polaron_mass_m_e": null, "hole_frohlich_coupling": 7.14, "hole_polaron_binding_meV": null, "hole_polaron_mass_m_e": null, "mean_longitudinal_polar_phonon_meV": 36}, "structure": {"cell": {"a": 6.521, "c": 32.473}, "sites": [["K", "12c", 0, 0, 0.1312], ["Zr", "6a", 0, 0, 0.25], ["N", "36f", 0.0198, 0.4677, 0.377], ["H", "36f", 0.0155, 0.2142, 0.0504], ["H", "36f", 0.0214, 0.4538, 0.6461]], "relaxed_in": "r²SCAN", "starting_structure": "a calculated one from the Materials Project"}, "ground_state": {"method": "r²SCAN", "program": "dft", "energy_above_hull_meV_per_atom": 0, "magnetic_order": "none"}, "notes_on_the_results": {"notes": ["ε∞ is 3.20 and ε₀ is 21.7, and 1/ε∞ − 1/ε₀, as a mean over directions, is 0.257. The longitudinal polar modes that screen most lie between 17 and 85 meV. One mean stands for them only roughly.", "Electrons, at Γ: the conductivity mass is 0.97, and α uses ⟨√m⟩² = 1.0. Summed over the polar modes, α is 5.36, and with a mean phonon of 36 meV the length √(ħ/2mω) is 10.1 Å. The polaron is bound by 212 meV, and its mass is 5.4. With the band's anisotropy, the coupling is taken to add to the polaron's mass as α = 5.66 would in a round band. The polaron's mass counts as no value, since at so strong a coupling it rises steeply with any error in α, and the carrier may trap itself.", "Holes, at Γ: the conductivity mass is 1.6, and α uses ⟨√m⟩² = 1.8. Summed over the polar modes, α is 7.14, and with a mean phonon of 36 meV the length √(ħ/2mω) is 7.6 Å. The polaron is bound by 296 meV, and its mass is 80. With the band's anisotropy, the coupling is taken to add to the polaron's mass as α = 8.64 would in a round band. By direction and band, the masses run from about 0.78 to 3.1 or more, so one mass stands for them only roughly. The polaron's binding and mass count as no value, since so strongly coupled a carrier may well trap itself and hop, which a large polaron's model doesn't describe."]}, "run_times": {"this_property": ["r²SCAN DFPT Γ-point phonons, permittivity and Born charges with their ground state (42 atoms, 36 k-points, further k-points of its own for the field's response): 92 s on 16 vCPUs (Intel Xeon).", "r²SCAN single point with band energies (42 atoms, 36 k-points, bands at 56 k-points): 9 s on 16 vCPUs (AMD EPYC).", "Together these used 27 vCPU-minutes."]}}